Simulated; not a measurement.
{"series": "The resistance of the (116)[1-10] symmetric tilt boundary in C11b conductors", "what_changes": "the conductor, and with it any crystal structure and the boundary's lowest form, such as which element lies on its plane", "about": "These values are gathered from the members' own records, and the series may have further members that aren't given here. A pair of members is compared in the methods that have both. The methods disagree on it if two put it in opposite orders, each by more than any stated margin, and it's otherwise too close to tell if one is within that margin. Signs are counted likewise. A percentage is null where the mean size is within the margin. Agreement between methods doesn't show that they're right.", "quantities": [{"quantity": "the specific resistance at 300 K, in fΩ m²", "methods_and_checks": [{"for": ["MoSi2 (C11b)"], "about": "Landauer transmission from plane-wave DFT, in r²SCAN, PBEsol and LAK (the meta-GGA of Lebeda, Aschebrock and Kümmel), across one flat, ordered boundary that r²SCAN relaxed from potentials' proposals. The resistance leaves out the perfect crystals' ballistic one. We found no usable measurement of the resistance of a boundary or fault in such a compound. On elemental metals' clean boundaries this method missed its lab check, as in earlier studies, since real polycrystals resisted up to several times as much."}, {"for": ["WSi2 (C11b)"], "about": "Landauer transmission from plane-wave DFT, in r²SCAN, PBEsol, LAK (the meta-GGA of Lebeda, Aschebrock and Kümmel) and PBEsol+SOC (with spin–orbit coupling), across one flat, ordered boundary that r²SCAN relaxed from potentials' proposals. The resistance leaves out the perfect crystals' ballistic one. We found no usable measurement of the resistance of a boundary or fault in such a compound. On elemental metals' clean boundaries this method missed its lab check, as in earlier studies, since real polycrystals resisted up to several times as much."}], "members": [{"member": "MoSi2 (C11b)", "note": "In r²SCAN, PBEsol and LAK: a crystal has few channels. In the transmission's longer slab r²SCAN leaves a force of 0.18 eV/Å on a relaxed atom.", "r²SCAN": 3.96, "PBEsol": 4.14, "LAK": 3.93}, {"member": "WSi2 (C11b)", "note": "In r²SCAN, PBEsol, LAK and PBEsol+SOC: a crystal has few channels. In the transmission's longer slab r²SCAN leaves a force of 0.23 eV/Å on a relaxed atom.", "r²SCAN": 3.44, "PBEsol": 3.65, "LAK": 3.39, "PBEsol+SOC": 3.89}], "agreement": {"margin": 0.02, "all methods": {"on_each_member's_sign": {"agree": 2, "disagree": 0}, "on_each_pair's_order": {"agree": 1, "disagree": 0}}, "PBEsol against r²SCAN": {"on_each_member's_sign": {"agree": 2, "disagree": 0}, "on_each_pair's_order": {"agree": 1, "disagree": 0}, "mean_difference": 0.195, "mean_absolute_difference_as_percent_of_the_mean_size": 5.3, "mean_absolute_difference_in_changes_between_members_as_percent_of_their_mean_size": 5.8}, "LAK against r²SCAN": {"on_each_member's_sign": {"agree": 2, "disagree": 0}, "on_each_pair's_order": {"agree": 1, "disagree": 0}, "mean_difference": -0.04, "mean_absolute_difference_as_percent_of_the_mean_size": 1.1, "mean_absolute_difference_in_changes_between_members_as_percent_of_their_mean_size": 3.8}}}]}